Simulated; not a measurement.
{"formula": "Rb3LaSb2O8", "space_group": "P-3m1", "property": "refractive index and optical absorption", "method": {"name": "r²SCAN by independent particles, moved to HSE06's gap, without excitons, local fields, phonons or spin–orbit coupling", "program": "dft", "known_error": "In our tests on 54 crystals with direct gaps over 1.2 eV, it missed the refractive index measured below the gap by 3% on average, while Abbe numbers were about a quarter too high, and absorption near the edge was often only half the measured."}, "notes": ["If p, d or f levels of Sb form a band edge, spin–orbit coupling mixes them, which can brighten a weak or forbidden transition, though not one that parity forbids, and can shrink the spread between polarisations. r²SCAN misplaces the f levels of La, so the transitions from or to them are unreliable.", "The remaining notes are on the crystal's structure and ground state.", "The gap in r²SCAN is typically 20 to 30% too narrow, by our tests."], "values": {"refractive_index_at_long_wavelengths": 1.73, "electronic_permittivity": 2.98, "refractive_index_at_589_nm": 1.76, "refractive_index_at_589_nm_by_polarisation": {"across c": 1.74, "along c": 1.8}, "birefringence_at_long_wavelengths": 0.056, "birefringence_at_589_nm": 0.059, "abbe_number": 36, "onset_of_direct_absorption_at_1_per_μm_eV": 4.75, "onset_above_band_gap_eV": 0.11, "onset_of_direct_absorption_at_10_per_μm_eV": 5.38, "direct_absorption_at_589_nm_per_μm": 0, "efficiency_of_an_ideal_solar_cell_0.5_μm_thick_by_direct_absorption_percent": 0.0}, "structure": {"cell": {"a": 6.299, "c": 8.021}, "sites": [["Rb", "1a", 0, 0, 0], ["Rb", "2d", "1/3", "2/3", 0.3304], ["La", "1b", 0, 0, 0.5], ["Sb", "2d", "1/3", "2/3", 0.7762], ["O", "2d", "1/3", "2/3", 1.0057], ["O", "6i", 0.1749, 0.8251, 0.6793]], "relaxed_in": "r²SCAN", "starting_structure": "a calculated one from the Alexandria database"}, "ground_state": {"method": "r²SCAN", "program": "dft", "energy_above_hull_meV_per_atom": 59, "magnetic_order": "none"}, "notes_on_the_results": {"notes": ["Every transition is moved up by 1.09 eV, which makes the least direct gap 4.67 eV, as in HSE06. The band gap in HSE06 is 4.64 eV, and without phonons nothing is absorbed between the two.", "The transition across r²SCAN's least direct gap, at Γ, is weak: its Kane energy 2|p|²/m is 0.82 eV, as a mean over polarisations (1.2 across c and 0.00 along c). That is summed over the 2 transitions within about 0.03 eV of the lowest. The first transition at that point whose mean Kane energy is 1 eV or more lies 0.73 eV higher.", "Some polarisation reaches 1 per μm at 4.71 eV, and at 5.38 eV all of them do, a spread of 0.67 eV. By axis, it is first reached at 4.71 eV across c and 5.38 eV along c.", "Up to 12 eV, the mean ε₂, smoothed by 0.1 eV, has peaks of 2.8 at 6.3 eV, 3.9 at 8.4 eV and 2.2 at 10.7 eV.", "The onsets share the error of HSE06's gap. In our tests on crystals other than halides to which it gave 4 to 6 eV, HSE06 missed 14 measured band gaps by 0.4 eV on average, nearly always too narrow, and 28 edges of absorption by as much, either way."]}, "run_times": {"this_property": ["HSE06 single point with band energies (14 atoms, 18 k-points, bands at 3 k-points): 27 s on 16 vCPUs (Intel Xeon).", "r²SCAN single point with independent-particle optics (14 atoms, 72 k-points, 124 bands, k·p interpolation between the k-points): 54 s on 4 vCPUs (Intel Xeon).", "r²SCAN single point with independent-particle optics (14 atoms, 72 k-points, 1 k-point for the optics, 41 empty bands): 13 s on 4 vCPUs (Intel Xeon).", "Together these used 12 vCPU-minutes."]}}